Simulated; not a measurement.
{"formula": "TiPd", "space_group": "Pmma", "property": "surface energy and work function", "of": {"face": "(1 0 1)", "terminations": ["Ti, with Ti at 0.38 Å beneath it as cut", "Pd, with Pd at 0.45 Å beneath it as cut"]}, "method": {"name": "r²SCAN on a slab", "program": "dft", "known_error": "In our r²SCAN tests on four faces of Fe and Ni, work functions were 0.25 to 1.0 eV too low, and Fe's mean surface energy matched measurement; other magnets' are untested."}, "notes": ["The slab was started in the crystal's magnetic order, and no other was tried at the face.", "The surface stress is rough: in our test on one face of a metal, it went from 0.8 to 1.9 N/m with the mesh and the thickness.", "The moments are sizes, for each element's outermost atoms, however deep those lie. Each is within a sphere whose radius is about 0.4 of its atom's shortest bond, so a change in that bond at the face changes the value by that alone.", "The cut breaks 42.5 Ti–Pd (2.73 to 2.86 Å), 5.3 Pd–Pd (2.87 Å) and 5.3 Ti–Ti (2.93 Å) bonds per nm², for the two new faces together.", "The slab's two sides differ, so its energy and stress are their means, and any pair of numbers is in the order of the terminations.", "The slab is bare and stoichiometric. A learned potential (PET-OMat) chose its cut and starting positions, from which r²SCAN relaxed it, with its middle held. A reconstruction may have been missed, and no other thickness was tried.", "The remaining notes are on the crystal's structure and ground state.", "A real form can lie above another if it is made at high pressure or temperature. DFT can also misrank two forms, as r²SCAN puts rutile above anatase, and hcp Co above bcc."], "caution": "The crystal's structure or ground state is in some doubt; see the notes after the results.", "structure": {"cell": {"a": 4.505, "b": 2.838, "c": 4.86}, "sites": [["Ti", "2e", 0.25, 0, 0.193], ["Pd", "2f", 0.25, 0.5, 0.6823]], "relaxed_in": "r²SCAN", "starting_structure": "a calculated one from the Materials Project", "slab": {"atoms": 32, "thickness_A": 13.2, "surface_cell": {"a": 2.84, "b": 13.25, "gamma": 90.0}}}, "values": {"mean_surface_energy_J_per_m2": 1.94, "work_function_eV": [3.71, 4.43], "mean_tensile_surface_stress_averaged_over_directions_N_per_m": 0.6, "outer_atoms_move_out_from_slab_middle_A": [{"Ti": -0.1}, {"Pd": -0.27}], "moment_within_spheres_of_topmost_atoms_μB": [{"Ti": 1.16}, {"Ti": 0.36}], "their_moment_within_spheres_in_the_crystal_μB": [{"Ti": 0.7}, {"Ti": 0.7}]}, "ground_state": {"method": "r²SCAN", "program": "dft", "energy_above_hull_meV_per_atom": 6, "magnetic_order": "antiferromagnetic", "kind_of_order_is_decided_in_this_method": false}, "notes_on_the_results": {"notes": ["Another cut of this face gives 2.0 J/m², as the mean of its two sides.", "The remaining notes are on the crystal's structure and ground state.", "The crystal's relaxation began in space group Pm-3m with 2 atoms in the primitive cell, and didn't keep that symmetry.", "The crystal lies 6 meV per atom above another structure of this formula, one built by analogy in space group P31m.", "The magnetic order is undecided, since the lowest states are too close to rank with confidence. DFT often gives a metal weak moments that the real one lacks, so this one's may not be real.", "Against the structure on which the magnetic orders were first compared, the lowest one's relaxation strains the crystal by up to 10.9% and shifts atoms by up to 0.30 Å."]}, "run_times": {"this_property": ["The learned potential PET-OMat, first guess at the structure, which DFT may not use (8 atoms): 9 s on 4 vCPUs (AMD EPYC).", "The learned potential PET-OMat, screening and relaxations of candidate slabs, 3 runs (at most 96 atoms): from 31 s (1 face) to 1.8 min (12 faces) on 16 vCPUs (AMD EPYC), summing to 3.1 min.", "r²SCAN relaxation in a fixed cell, 5 runs (spin-polarised, cell with vacuum): from 32 s (16 atoms, 104 k-points, 4 steps) to 2.3 min (32 atoms, 39 k-points, 4 steps) on 16 vCPUs (AMD EPYC), summing to 5.8 min.", "r²SCAN single point, 8 runs (spin-polarised): from 19 s (8 atoms, 2,000 k-points) to 2.2 min (32 atoms, 100 k-points, cell with vacuum) on 16 vCPUs, summing to 8.2 min.", "Together these used 4.6 vCPU-hours.", "These runs were for 5 cuts of its faces together."]}}